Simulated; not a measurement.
{"formula": "AgIn5O8", "space_group": "F-43m", "property": "lattice thermal conductivity", "of": {"temperature_K": 600}, "method": {"name": "the phonons' Boltzmann equation with three-phonon, four-phonon and isotope scattering but none by electrons, and wave-like tunnelling between branches, on forces from r²SCAN", "program": "The DFT code, phono3py 4.13 and FourPhonon 1.3, with our own scripts for the force constants", "known_error": "In our test on six metals, against the lattice's part in published calculations that have the electrons' scattering, three came within 15% and three were about 2 to 4 times too high, and four carbides and nitrides that we checked for their high values were 4 to 9 times too high."}, "notes": ["The crystal is taken as perfectly ordered, and any mixing of its elements on one kind of site, as in a solid solution, would usually lower the conductivity, and greatly if their masses differ widely.", "The conductivity is a mean over directions, for the perfect lattice as it is at 0 K, whether or not that survives to this temperature.", "The force constants were fitted to the forces in 56 randomly displaced supercells, without the long-range forces of Born charges, which need a gap.", "In r²SCAN the crystal has no gap, or one of under 0.1 eV. Heat that electrons carry, which is most of a good metal's, is left out, and so is their scattering of phonons. In our test, InAs, InSb and black phosphorus, whose calculated gaps are under 0.1 eV, came within 13% of their measured conductivities. Cu, TiC and θ-TaN came within 15% of the lattice's part in published calculations that have that scattering, but W was 4 times as high. Al was about 2 to 3.5 times as high as published even without it. TiN, HfN, TaC and NbC, which were checked for their high values, were 4 to 9 times as high as published lattice parts.", "The strongest bonds set the cubic forces' share, which says little of a loosely held atom.", "The carriers' medians are weighted by the heat that each mode carries, and that of the free path needn't be the product of the other two. These medians follow whichever modes still carry the heat, so more scattering can raise them.", "Branches are counted from the lowest at each wavevector.", "The phonons' mesh has 729 wavevectors, and a listed mode's share of the heat is that of all its equivalent wavevectors together. The modes nearest Γ also stand for the longer waves that the mesh misses, so their shares, and those of the lowest frequencies, depend on the mesh. The four-phonon rates are sampled at random, so the lifetime and share of a mode that is scattered mostly that way can be far off.", "Tunnelling between branches is in the conductivity, and is left out of the shares of the heat and of the medians.", "An element's sites are numbered in the order in which the structure lists them.", "The heat capacity and the diffusivity too are the vibrations' alone.", "The supercells' electrons are smeared by 0.2 eV, which weakens any anomaly that comes from the Fermi surface.", "Wavevectors q are in the reciprocal axes of the conventional cell.", "The remaining notes are on the crystal's structure and ground state.", "r²SCAN puts Cu's and Ag's filled d levels too high, so such a compound's gap is typically 0.8 to 1.5 eV too narrow, and can close."], "caution": "Some of these results are doubtful; see the notes after them.", "values": {"conductivity_W_per_m_K": 1.3, "isotopically_pure_conductivity_W_per_m_K": 1.3, "conductivity_in_100_nm_grains_W_per_m_K": 1.2, "frequency_below_which_heat_is_carried_in_100_nm_grains_cm-1": {"50%": 101, "90%": 313}, "percent_of_heat_by_the_lowest_three_branches_in_100_nm_grains": 41, "lattice_thermal_diffusivity_mm2_per_s": 0.45, "isochoric_heat_capacity_MJ_per_m3_K": 2.83, "heat_carriers": {"median_free_path_nm": 1.9, "median_speed_km_per_s": 2.0, "median_lifetime_ps": 1.2, "percent_of_heat_capacity_that_carries_half_the_heat": 2.7}, "frequency_below_which_heat_is_carried_cm-1": {"50%": 80, "90%": 259}, "percent_of_heat_by_frequency_cm-1": {"0 to 50": 42, "50 to 100": 13, "100 to 150": 16, "150 to 200": 11, "200 to 250": 6, "250 to 300": 2, "300 to 350": 3, "350 to 400": 3, "over 400": 4}, "percent_of_heat_by_branch": {"1": 12, "2": 18, "3": 17, "4": 2, "5": 1, "6": 3, "7 to 42": 46}, "modes_that_carry_the_most_heat": [{"branch": 3, "at": "q = (1/9, 1/9, 1/9)", "equivalent_wavevectors": 8, "frequency_cm-1": 37, "speed_km_per_s": 5.0, "lifetime_ps": 5.7, "percent_of_heat": 7.2}, {"branch": 3, "at": "q = (2/9, 0, 0)", "equivalent_wavevectors": 6, "frequency_cm-1": 41, "speed_km_per_s": 4.9, "lifetime_ps": 6.8, "percent_of_heat": 5.8}, {"branch": 2, "at": "q = (1/9, 1/9, 1/9)", "equivalent_wavevectors": 8, "frequency_cm-1": 15, "speed_km_per_s": 2.0, "lifetime_ps": 25, "percent_of_heat": 5.0}, {"branch": 1, "at": "q = (1/9, 1/9, 1/9)", "equivalent_wavevectors": 8, "frequency_cm-1": 15, "speed_km_per_s": 2.0, "lifetime_ps": 25, "percent_of_heat": 5.0}, {"branch": 2, "at": "q = (1/3, 1/9, 1/9)", "equivalent_wavevectors": 24, "frequency_cm-1": 30, "speed_km_per_s": 2.2, "lifetime_ps": 4.3, "percent_of_heat": 2.2}, {"branch": 1, "at": "q = (2/9, 0, 0)", "equivalent_wavevectors": 6, "frequency_cm-1": 19, "speed_km_per_s": 2.1, "lifetime_ps": 14, "percent_of_heat": 2.2}, {"branch": 2, "at": "q = (2/9, 0, 0)", "equivalent_wavevectors": 6, "frequency_cm-1": 19, "speed_km_per_s": 2.1, "lifetime_ps": 14, "percent_of_heat": 2.2}, {"branch": 1, "at": "q = (2/9, 2/9, 0)", "equivalent_wavevectors": 12, "frequency_cm-1": 23, "speed_km_per_s": 2.0, "lifetime_ps": 7.4, "percent_of_heat": 1.7}], "heat_capacity_weighted_anharmonic_linewidth_percent_of_frequency": 5.9, "cubic_forces_at_classical_thermal_displacements_percent_of_harmonic": 27, "four_phonon_percent_of_heat_carrying_phonons_scattering": 16, "tunnelling_percent_of_conductivity": 34}, "structure": {"cell": {"a": 9.195}, "sites": [["Ag", "4a", 0, 0, 0], ["In", "4c", 0.25, 0.25, 0.25], ["In", "16e", 0.6274, 0.6274, 0.6274], ["O", "16e", 0.3841, 0.3841, 0.3841], ["O", "16e", 0.8594, 0.8594, 0.8594]], "relaxed_in": "r²SCAN", "starting_structure": "a calculated one from the Alexandria database"}, "ground_state": {"method": "r²SCAN", "program": "dft", "energy_above_hull_meV_per_atom": 113, "magnetic_order": "none"}, "notes_on_the_results": {"notes": ["The conductivity would be 14% higher without four-phonon scattering, and unchanged in the relaxation-time approximation.", "Our own correction for the longest sound waves, which phono3py's mesh samples poorly, gives 8% of the conductivity.", "The grains' walls are taken to scatter every phonon. The conductivity in grains includes 0.44 W/(m K) of tunnelling, which was calculated again with the walls' scattering added to the modes' widths.", "Tunnelling isn't calculated again for the mean values without four-phonon scattering and with one isotope of each element, but is held at 0.44 W/(m K).", "By the fitted force constants, the lowest optical mode at Γ is 71 cm⁻¹, with 91% of its kinetic energy on In (91% on In2); and the lowest mode of the waves that double the cell, at L, is 39 cm⁻¹, moving the atoms mostly across the wavevector, with 56% of its kinetic energy on In (50% on In2), 33% on Ag and 11% on O. Under 40 cm⁻¹ the fit can be off by tens of cm⁻¹, and can hide a weak instability. A mode can be low because its atoms are heavy, so these shares needn't show which atom is held most loosely.", "At 600 K its phonons are strongly damped. Heat then also shifts their frequencies, which is left out, and can change the value by a third or more.", "A separate calculation of its harmonic spectrum, by frozen waves, found no imaginary mode at its own wavevectors."]}, "run_times": {"this_property": ["Drawing of randomly displaced supercells: 1 s on 4 vCPUs (Intel Xeon).", "r²SCAN single point, 60 runs: from 12 s (42 atoms, 36 k-points) to 2.1 min (70 atoms, 3×3×3 k-mesh) on 16 vCPUs, summing to 38 min.", "phono3py and FourPhonon, phonon Boltzmann transport with three-phonon scattering and randomly sampled four-phonon processes, after a fit of force constants to given forces (14 atoms, 729 three-phonon q-points): 72 s on 16 vCPUs (AMD EPYC).", "Together these used 11 vCPU-hours."]}}